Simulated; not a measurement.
{"formula": "Zn2NiV3O8", "space_group": "C2", "property": "effective masses", "method": {"name": "r²SCAN+U without spin–orbit coupling or phonons, as the bare bands' conductivity masses, averaged over each edge's carriers at 300 K", "program": "The DFT code and BoltzTraP2 26.3.1"}, "notes": ["A carrier's mass is the harmonic mean over directions.", "The distance to the next band is the least at one k-point, among the states within 0.1 eV of the edge.", "The moments are held in their order, which a real crystal may have lost at 300 K. Another order, even of nearly the same energy, can halve or double a heavy mass.", "Values are capped at 50 mₑ. A heavier mass is only rough, and the interpolation's noise can make it far too light.", "These masses can depend strongly on the U, and with the same U two codes differed by a quarter in one of our tests. Real carriers in such a crystal may hop as small polarons, which are left out.", "The remaining notes are on the crystal's structure and ground state.", "The crystal's structure is within 0.1 Å of space group C2/m.", "In our tests on oxides, the gap in r²SCAN with a U missed measured ones by 0.5 eV on average, and was about as often too wide as too narrow.", "r²SCAN+U can choose the wrong magnetic order, or give one to a crystal that really has none.", "With a U, an order of the d orbitals can distort a crystal far more than it really does."], "caution": "Some of these results are doubtful; see the notes after them.", "values": {"electron_mass_mₑ": 19, "electron_masses_by_direction_mₑ": {"normal to the bc plane": 7.4, "along c": "over 50", "along b": "over 50"}, "electron_density_of_states_mass_mₑ": 20, "effective_density_of_conduction_states_at_300_K_per_cm3": 2.3e+21, "distance_to_the_next_conduction_band_of_its_spin_eV": 0.02, "hole_mass_mₑ": 3.0, "hole_masses_by_direction_mₑ": {"along b": 1.9, "at 11° from c": 2.8, "at 11° from the normal to the bc plane": 8.5}, "hole_density_of_states_mass_mₑ": 3.1, "effective_density_of_valence_states_at_300_K_per_cm3": 1.4e+20, "distance_to_the_next_valence_band_of_its_spin_eV": 0.01}, "structure": {"cell": {"a": 10.137, "b": 5.954, "c": 5.983, "beta": 125.74}, "sites": [["Zn", "4c", 0.1253, 0, 0.8684], ["Ni", "2a", 0, 0.504, 0], ["V", "2b", 0, 0.4984, 0.5], ["V", "4c", 0.2485, 0.2563, 0.5005], ["O", "4c", 0.0071, 0.2751, 0.2668], ["O", "4c", 0.0109, 0.7312, 0.2722], ["O", "4c", 0.2349, 0.5071, 0.7251], ["O", "4c", 0.2482, 0.5055, 0.2801]], "relaxed_in": "r²SCAN+U (U = 2.4 eV on Ni and 1 eV on V)", "starting_structure": "a guess, made by putting other elements into another crystal's structure, and relaxing or resizing it with learned potentials"}, "ground_state": {"method": "r²SCAN+U", "program": "dft", "energy_above_hull_meV_per_atom": 0, "magnetic_order": "antiferromagnetic"}, "notes_on_the_results": {"notes": ["Electrons: 7.36 mₑ normal to the bc plane, 74 along c and 150 along b, with a harmonic mean of 19.2. Their density-of-states mass, with all bands and valleys, is 20.2 mₑ. At the edge's own wavevector, the next band of its spin lies 0.14 eV higher. Among the states within 0.1 eV of the edge, that vertical distance falls to about 0.02 eV.", "The gap of these bands, 0.67 eV, is well under HSE06's, 1.84, but HSE06 can overstate the gaps of such compounds, so either may be the nearer.", "The magnetic cell is twice as large as the crystal's primitive cell. That folds the bands, so the next band can be the same one, brought from another wavevector.", "The remaining notes are on the crystal's structure and ground state.", "The crystal's relaxation began in space group R-3m with 14 atoms in the primitive cell, and didn't keep that symmetry."], "on_the_method": {"known_error": "We have no test on magnets or on bands as narrow as its electrons', whose masses depend strongly on the functional and the U, and whose real carriers often hop as small polarons."}}, "run_times": {"this_property": ["r²SCAN+U single point with band energies, 5 runs (28 atoms, 150 k-points, spin-polarised): from 40 s (bands at 18 k-points) to 3.2 min (bands at 320 k-points) on 16 vCPUs (AMD EPYC), summing to 11 min.", "BoltzTraP2, band interpolation and Boltzmann transport (28 atoms, 12 bands, 331 irreducible k-points): 9 s on 4 vCPUs (AMD EPYC).", "Together these used 2.9 vCPU-hours."]}}